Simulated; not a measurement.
{"formula": "Yb6Cu16Al7", "space_group": "Fm-3m", "property": "relaxed structure and formation energy", "method": {"name": "r²SCAN", "program": "our DFT code", "known_error": "On alloys and other crystals with few anions or none in our tests, it missed measured formation enthalpies by 0.05 eV per atom and volumes by 1.5% on average. Its competing phases and elements may have used any of our builds. Put on one zero, their energies agreed within 0.13 meV per atom in nine of ten, but about one magnetic run in fifty ended in another state."}, "notes": ["A learned potential took the relaxation's first steps, and DFT finished it. No distortion of lower symmetry was looked for, except any that an order of spins or orbitals brings, so the crystal may be unstable against one.", "The values with spin–orbit coupling rest on a further run, with no atom moved and the spins started along c. All the others leave it out. In our tests on six compounds, our DFT code and VASP differed by 0.01 eV per atom on average in the coupling's effect on the formation energy.", "The hull is built from a list of measured and predicted phases of these elements, in the same method. Most of those were relaxed by a learned potential and then loosely by DFT, which in a few left the potential's cell as it was.", "In our tests the cohesive energies of 22 transition metals missed by 0.4 eV per atom on average, and a compound carries its elements' errors in proportion.", "The states at the Fermi level are averaged over about 0.1 eV.", "A label such as Cu1 counts that element's sites, in the structure's order.", "The formation energy is relative to fcc Yb, fcc Cu and fcc Al.", "Our list of phases has no other structure of this formula, so none was compared.", "r²SCAN binds trivalent Yb too weakly, by about 0.6 eV for each Yb atom beyond its usual error, and divalent YbCl₂ by 0.4, in our tests against measurement. It also puts Yb's filled 4f levels too high, which narrows the gap of a compound of divalent Yb or closes it."], "caution": "Some of these results are doubtful; see the notes after them.", "structure": {"cell": {"a": 12.22}, "sites": [["Yb", "24e", 0.2875, 0, 0], ["Cu", "32f", 0.1226, 0.1226, 0.1226], ["Cu", "32f", 0.3262, 0.3262, 0.3262], ["Al", "4a", 0, 0, 0], ["Al", "24d", 0, 0.25, 0.25]], "relaxed_in": "r²SCAN", "before_relaxation": {"source": "a calculated one from the Materials Project", "space_group": "Fm-3m", "cell": {"a": 12.311}, "sites": [["Yb", "24e", 0.2872, 0, 0], ["Cu", "32f", 0.1219, 0.1219, 0.1219], ["Cu", "32f", 0.3281, 0.3281, 0.3281], ["Al", "4a", 0, 0, 0], ["Al", "24d", 0, 0.25, 0.25]]}}, "values": {"formation_energy_eV_per_atom": -0.328, "energy_above_hull_meV_per_atom": 0, "cohesive_energy_eV_per_atom": 3.76, "band_gap_eV": 0.0, "states_at_fermi_level_per_eV_per_atom": 1.0, "unenhanced_sommerfeld_coefficient_mJ_per_K2_per_mol_of_atoms": 2.37, "density_g_per_cm3": 8.17, "volume_Å3_per_atom": 15.73, "magnetic_order": "ferrimagnetic", "kind_of_order_is_decided_in_this_method": false, "net_moment_μB_per_formula_unit": 0.38, "formation_energy_with_spin_orbit_eV_per_atom": -0.345, "band_gap_with_spin_orbit_eV": 0.0, "states_at_fermi_level_with_spin_orbit_per_eV_per_atom": 1.51, "dimensions_of_bonding": 3, "is_polar": false, "nearest_neighbours_Å": {"Cu–Al": 2.5, "Yb–Cu": 2.92}, "neighbours": {"Yb": "8 Cu (4 at 2.92 and 4 at 3.04 Å), 4 Al at 3.09 Å and 4 Yb at 3.67 Å [1 more Al at 3.51 Å]", "Cu1": "4 Al (1 at 2.59 and 3 at 2.66 Å), 6 Cu (3 at 2.64 and 3 at 3.00 Å) and 3 Yb at 2.92 Å", "Cu2": "3 Al at 2.50 Å, 6 Cu (3 at 2.63 and 3 at 2.64 Å) and 3 Yb at 3.04 Å [icosahedron]", "Al1": "8 Cu at 2.59 Å [cube]", "Al2": "8 Cu (4 at 2.50 and 4 at 2.66 Å) and 4 Yb at 3.09 Å [icosahedron]"}, "lowest_mixture_of_other_formulas": [{"formula": "Yb2Cu7Al3", "space_group": "P2/m", "share_of_atoms": 0.828, "formation_energy_eV_per_atom": -0.323, "structure_is_by_analogy": true}, {"formula": "Yb2Cu2Al", "space_group": "Immm", "share_of_atoms": 0.172, "formation_energy_eV_per_atom": -0.349, "structure_is_from": "Alexandria"}], "energy_above_that_mixture_meV_per_atom": -1}, "notes_on_the_results": {"notes": ["The relaxed crystal is itself among the listed phases, one from the Materials Project, and the Materials Project or the COD lists a sample in its space group.", "The magnetic order is undecided, since the lowest states are too close to rank with confidence. DFT often gives a metal weak moments that the real one lacks, so this one's may not be real.", "Spin–orbit coupling's change in the states at the Fermi level is so large that it may come from a sharp peak in the density of states, and is then unreliable.", "Spin–orbit coupling takes its largest spin moment from 0.30 to 0.15 μB."]}, "run_times": {"relaxation_and_ground_state": ["Our DFT code, r²SCAN single point, 3 runs (29 atoms): from 19 s (4×4×4 k-mesh, light settings) to 62 s (4×4×4 k-mesh, spin-polarised, light settings) on 4 vCPUs (Intel Xeon), summing to 2.4 min.", "Our DFT code, r²SCAN single point, 13 runs (spin-polarised): from 17 s (29 atoms, 4×4×4 k-mesh, light settings) to 3.5 min (29 atoms, 6×6×6 k-mesh) on 16 vCPUs, summing to 16 min.", "Our DFT code, r²SCAN relaxation (29 atoms, 5×5×5 k-mesh, spin-polarised, 6 steps): 29 s on 16 vCPUs (AMD EPYC).", "Our DFT code, r²SCAN single point with band energies (29 atoms, 6×6×6 k-mesh, bands at 65 k-points, spin-polarised): 2.1 min on 16 vCPUs (AMD EPYC).", "Our DFT code, r²SCAN single point with density of states (29 atoms, 4×4×4 k-mesh, 8×8×8 k-mesh for the density of states, spin-polarised): 65 s on 16 vCPUs (AMD EPYC).", "Our DFT code, r²SCAN+SOC single point with density of states (29 atoms, 4×4×4 k-mesh, 8×8×8 k-mesh for the density of states): 13 min on 16 vCPUs (AMD EPYC).", "Together these used 9.1 vCPU-hours."]}}